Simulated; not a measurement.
{"formula": "Na2Li(NH2)3", "space_group": "P4_2/m", "property": "point defect", "of": {"defect": "C on N's site", "site": ["N", "8k", 0.2015, 0.7236, 0.3389]}, "method": {"name": "HSE06 supercell at one k-point, with the atoms held where r²SCAN left them after a search in PBEsol, and corrected for its size", "program": "VASP 6.6.1, with our DFT code for the band gap and the permittivities, and pydefect 0.10.1 for the correction"}, "notes": ["Charges from +1 to −1 were calculated, in a supercell of 96 atoms whose images lie 8.8 Å apart. There, at one mean-value k-point, away from Γ, VASP relaxed eleven defect structures with PBEsol, and then, with r²SCAN, the best at each charge that the defect held. A relaxation stops, often at its first step in the second functional, once it is predicted to gain under 4 meV more in the first or 8 meV in the second, and that gain is counted. One that runs out of steps may have up to 50 meV left. The size correction (after Kumagai and Oba) uses a static permittivity of 14.7 to 16.1 by axis. Of two sites it is on the one that is lowest at a charge of −1, by 0.04 eV in PBEsol. Its other charges were started only there, and on another site its levels may differ.", "Only the nearest neighbours are listed, so longer bonds may be left out.", "The remaining notes are on the crystal's structure and ground state.", "The gap in r²SCAN is typically 20 to 30% too narrow, by our tests."], "caution": "Some of these results are doubtful; see the notes after them.", "values": {"host_band_gap_eV": 3.99, "stable_charges": [1, 0, -1], "transition_levels": [{"charges": "+1/0", "above_valence_band_eV": 1.66, "below_conduction_band_eV": 2.33}, {"charges": "0/-1", "above_valence_band_eV": 2.9, "below_conduction_band_eV": 1.09}]}, "structure": {"cell": {"a": 6.2, "c": 10.866}, "sites": [["Na", "2a", 0, 0, 0], ["Na", "2f", 0.5, 0.5, 0.25], ["Na", "4i", 0, 0.5, 0.1425], ["Li", "4j", 0.3578, 0.3473, 0], ["N", "4j", 0.2742, 0.6607, 0], ["N", "8k", 0.2015, 0.7236, 0.3389], ["H", "8k", 0.0557, 0.6554, 0.3586], ["H", "8k", 0.1652, 0.1627, 0.2266], ["H", "8k", 0.2432, 0.3082, 0.4263]], "relaxed_in": "r²SCAN", "starting_structure": "a calculated one from the Materials Project"}, "ground_state": {"method": "r²SCAN", "program": "our DFT code", "energy_above_hull_meV_per_atom": 0, "magnetic_order": "none"}, "notes_on_the_results": {"notes": ["VASP then ran HSE06 on three of the defect's structures and on the perfect cell, with the atoms held. Those are the states that were stable in r²SCAN or might become so, and the hybrid hasn't tested any other charge. The valence-band top is the perfect cell's highest level, moved by r²SCAN's step from its k-point to the true top, and the gap of 4.0 eV is HSE06's by our DFT code.", "As the Fermi level rises through the gap, the defect's charge goes from +1 to 0, then −1. (+1/0) lies 1.66 eV above the valence-band top and 2.33 eV below the conduction-band bottom. (0/−1) lies 2.90 eV above the valence-band top and 1.09 eV below the conduction-band bottom.", "Counting from the valence-band top, the study from r²SCAN's energies, in the same gap, has (+1/0) at 1.50 eV; (0/−1) at 2.93 eV.", "At a charge of −1, it has 2 H at 1.12 Å, where N had 2 H at 1.02 Å. At a charge of 0, with one unpaired electron and 84% of the atoms' spin on one C, it has 2 H at 1.11 Å, where N had 2 H at 1.02 Å. At a charge of +1, it has 2 H at 1.09 Å and 1 N at 1.26 Å, where N had 2 H at 1.02 Å, and lies 0.6 Å off the site, and one N atom has moved 2.8 Å towards the defect's site.", "HSE06 often makes so wide a gap too narrow, by a few tenths of an eV or, in the widest, by over 2 eV, so levels may lie further from one edge or both than is given, and one just inside the true gap may be missed."], "on_the_method": {"known_error": "Only two deep acceptors' levels were checked, which were 0.06 and 0.13 eV deeper than measured."}}, "run_times": {"this_property": ["Our DFT code, r²SCAN single point (48 atoms, 36 k-points): 14 s on 4 vCPUs (Intel Xeon).", "Our DFT code, HSE06 single point with band energies (48 atoms, 18 k-points, bands at 1 k-point): 89 s on 16 vCPUs (Intel Xeon).", "Our DFT code, r²SCAN single point with band energies (48 atoms, 75 k-points, bands at 4 k-points): 7 s on 16 vCPUs (Intel Xeon).", "Our DFT code, r²SCAN DFPT Γ-point phonons, permittivity and Born charges with their ground state (48 atoms, 36 k-points, further k-points of its own for the field's response): 76 s on 16 vCPUs (AMD EPYC).", "pydefect, finite-size charge corrections, 12 runs: 2 s each on 4 vCPUs, summing to 24 s.", "Its runs, timed or not, include those on the perfect crystal, and the semilocal search for the defect's structures."]}}